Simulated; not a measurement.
{"formula": "Sc5Cr2C7", "space_group": "Cmmm", "property": "electric field gradients and quadrupole couplings", "method": {"name": "r²SCAN", "program": "dft", "known_error": "In our tests on 74 crystals, none a known magnet or with a U, 83 quadrupole couplings lay typically 10% from the measured ones, but small ones can be far off, and in four salts with nearly degenerate d orbitals Fe's Mössbauer splittings were mostly 1.6 to 3 times too large."}, "notes": ["The gradients are for atoms at rest. Vzz is the tensor's principal value of largest size. A coupling is the size of eQVzz/h, for the isotope's tabulated quadrupole moment Q (Stone, IAEA, INDC(NDS)-0833, 2021). A site's number counts its element's sites in the structure's order.", "The gradients are those of the magnetic state, whose order, uneven filling of the orbitals or slight distortion can give a site a gradient or an asymmetry that the structure's symmetry forbids. Where it makes a site's atoms differ, the largest is given. An NQR line leaves out the hyperfine field of that order, which would split it.", "The remaining notes are on the crystal's structure and ground state.", "r²SCAN puts the magnetic metals Cr, Fe and Co too low in energy beside many of their compounds, so one that has been made can seem unstable, most of all where that element is among its competing phases.", "r²SCAN can give a metal moments that are too large, or that the real one lacks, and can choose the wrong order."], "structure": {"cell": {"a": 7.55, "b": 13.61, "c": 3.2}, "sites": [["Sc", "2a", 0, 0, 0], ["Sc", "8q", 0.2097, 0.3703, 0.5], ["Cr", "4i", 0, 0.2119, 0], ["C", "2b", 0.5, 0, 0], ["C", "4e", 0.25, 0.25, 0], ["C", "4g", 0.3225, 0, 0], ["C", "4j", 0, 0.1226, 0.5]], "relaxed_in": "r²SCAN", "starting_structure": "a guess, made by putting other elements into another crystal's structure, and relaxing or resizing it with learned potentials"}, "values": {"sites": {"Sc1": {"Vzz_1e21_V_per_m2": 4.99, "asymmetry": 0.01, "Vzz_axis": "along a (towards a neighbouring C)", "isotope": "45Sc", "quadrupole_coupling_size_MHz": 26.5, "highest_NQR_line_MHz": 5.68}, "Sc2": {"Vzz_1e21_V_per_m2": 2.29, "asymmetry": 0.1, "Vzz_axis": "at 23° to its shortest bond (to C)", "isotope": "45Sc", "quadrupole_coupling_size_MHz": 12.2, "highest_NQR_line_MHz": 2.61}, "Cr": {"Vzz_1e21_V_per_m2": -7.4, "asymmetry": 0.79, "isotope": "53Cr", "quadrupole_coupling_size_MHz": 26.8, "highest_NQR_line_MHz": 14.8}, "C1": {"Vzz_1e21_V_per_m2": -4.34, "asymmetry": 0.18}, "C2": {"Vzz_1e21_V_per_m2": -2.01, "asymmetry": 0.16}, "C3": {"Vzz_1e21_V_per_m2": -0.6, "asymmetry": 0.23}, "C4": {"Vzz_1e21_V_per_m2": -0.79, "asymmetry": 0.17}}}, "ground_state": {"method": "r²SCAN", "program": "dft", "energy_above_hull_meV_per_atom": 19, "magnetic_order": "antiferromagnetic"}, "notes_on_the_results": {"notes": ["At Cr, C1, C2, C3 and C4, a coarser mesh of k-points may change the gradient by up to a quarter, or by 0.04 × 10²¹ V/m² where it is small."]}, "run_times": {"this_property": ["r²SCAN single point with electric field gradients, 2 runs (28 atoms, spin-polarised): 31 s (147 k-points) and 67 s (320 k-points) on 16 vCPUs (AMD EPYC)."]}}